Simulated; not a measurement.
{"formula": "FeRuRhGe", "space_group": "F-43m", "property": "magnetic ground state among collinear orders", "method": {"name": "r²SCAN", "program": "dft", "known_error": "On metals of V to Ni other than oxides and halides in our tests, it told rightly whether a magnet has a net moment or is an antiferromagnet in 82 of 96, made strong magnets' net moments 14% too large on average, and gave moments to 13 of 22 that have no magnetic order. Its competing phases and elements may have used any of our builds. Put on one zero, their energies agreed within 0.13 meV per atom in nine of ten, but about one magnetic run in fifty ended in another state."}, "notes": ["The moments are spins alone, and a site's is that within a sphere whose radius is about 0.4 of its atom's shortest bond.", "Moments that are too large can reverse the polarisation's sign, as they do in iron.", "r²SCAN puts the magnetic metals Cr, Fe and Co too low in energy beside many of their compounds, so one that has been made can seem unstable, most of all where that element is among its competing phases.", "In our tests r²SCAN made most magnetic metals' net moments too large, a few by over half. A weak moment can be several times too large, and even a large one may not be real."], "caution": "Some of these results are doubtful; see the notes after them.", "values": {"magnetic_order": "ferromagnetic", "kind_of_order_is_decided_in_this_method": true, "net_moment_μB_per_formula_unit": 4.63, "magnetisation_T": 1.01, "site_moments_μB": {"Fe": 3.32, "Ru": 0.78, "Rh": 0.55}, "spin_polarisation_at_fermi_level_percent": -43, "list_of_orders": [{"order": "parallel spins", "energy_meV_per_magnetic_atom": 0}, {"order": "spins opposed in 1/4 of the Fe–Fe pairs at 4.23 Å and half at 5.98 Å", "energy_meV_per_magnetic_atom": 105}, {"order": "spins opposed in 2/3 of the Fe–Fe pairs at 4.23 Å and 1/3 at 5.98 Å", "energy_meV_per_magnetic_atom": 133}, {"order": "spins opposed in 2/3 of the Fe–Fe pairs at 4.23 Å and none at 5.98 Å", "energy_meV_per_magnetic_atom": 148}]}, "structure": {"cell": {"a": 5.983}, "sites": [["Fe", "4a", 0, 0, 0], ["Ru", "4c", 0.25, 0.25, 0.25], ["Rh", "4d", 0.75, 0.75, 0.75], ["Ge", "4b", 0.5, 0.5, 0.5]], "relaxed_in": "r²SCAN", "starting_structure": "a calculated one from the Alexandria database"}, "ground_state": {"method": "r²SCAN", "program": "dft", "energy_above_hull_meV_per_atom": 2}, "notes_on_the_results": {"notes": ["By their coarse meshes of k-points, the list's energies can be several meV off.", "The polarisation is averaged over about 0.1 eV, and is negative since it favours the minority spin.", "This is the lowest state found from seven collinear starts. The list's distances and energies, per Fe, are from rougher runs with fewer k-points, on the structure relaxed from parallel spins. With the two compared states relaxed and with the full k-points, the best other state of short period (spins opposed in 2/3 of the pairs at 4.23 Å and none at 5.98 Å) lies 147 meV per Fe higher. An order that turns over less often, as with two layers up and two down, or unevenly, as with one spin in four, lies closer to parallel spins, at +98 meV per Fe with the full k-points, but isn't counted as the best other state. At least one more order whose period is longer than the shortest in its direction lies closer too, and isn't counted either. The list leaves out further states, from +170 up.", "It isn't a half-metal: the minority spin has a gap of 0.19 eV, but the Fermi level lies 0.13 eV above it.", "The ground state leaves out spin–orbit coupling, which is strong on Ru, and can change or remove the moments, and with them the order and any gap."]}}